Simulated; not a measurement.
{"material": "amorphous Ge₃₆Si₃₁Te₃₃", "family": "selector and phase-change alloys", "design": {"base": "Te", "second": "Ge", "second_percent": 36, "third": "Si", "third_percent": 31, "fourth": null, "fourth_percent": 0}, "nominal_atomic_percent": {"Ge": 36.0, "Si": 31.0, "Te": 33.0}, "method": "One cell of this glass, which learned potentials quenched from the melt and DFT then relaxed. One cell's values scatter about the glass's. The melts were cooled under a load, which was chosen to bring six trial glasses near their measured densities. So fast a quench leaves more disorder than a real glass has, and the composition may really crystallise or unmix. VASP then calculated the cells in r²SCAN+rVV10 at one k-point, without spin. A cell counts as relaxed if no force is over 0.15 eV/Å. A learned potential proposes how the ions follow a strain or a field, and directions in which it slides are pinned. That can leave one cell's modulus a fifth too high. The moduli are Voigt's averages, an upper bound. Neighbours are counted within 0.4 Å of the sum of their covalent radii but not across four-membered rings, and their means are over the atoms. The mean bond length averages each kind of bond's median. The formation energy is from the elements' crystals and molecules, whose runs had their own cutoff and k-meshes, with no correction. The electrons' responses are plain r²SCAN's. The spectrum is of independent electrons on a finer mesh, with the empty bands raised by HSE06's shift. Tauc's line is fitted where α is 100,000 to 400,000 per cm. The index is at 1550 nm, from that spectrum alone. The index leaves out the defects' absorption, below the Tauc gap or under 0.25 eV in r²SCAN. A nearly gapless cell's index can be a fifth from the others'.", "check_against_measurements": {"summary": "Against measurements on chalcogenide films and glasses, this method's mean error, and its root-mean-square error in a change, were: density 3% low and 4% (32 cases, and 1 with no value); Young's modulus 14% low and 20% (32 cases); index 7% high and 11% (18 cases); dielectric constant κ 4% high and 24% (8 cases, and 2 with no value); Tauc gap 22% low and 29% (27 cases). Over amorphous materials of all sorts, they were 1% high and 2% for 50 bond lengths, and 1% high and 13% for 53 coordination numbers. Between like materials the Tauc gap did no better than predicting no change. There were too few cases to judge dielectric constant κ. No formation energy or thermal conductivity was compared.", "properties": {"density": {"bar": "met", "least_change_taken_as_resolved": "10%"}, "Young's modulus": {"bar": "missed, with an error in a change of 20%, against a bar of 13% and 44% for predicting no change", "least_change_taken_as_resolved": "22%"}, "refractive index": {"bar": "missed, with an error in a change of 11%, against a bar of 3.5% and 22% for predicting no change", "least_change_taken_as_resolved": "13%"}, "mean bond length": {"bar": "missed, with an error in a change of 2.7% among films, against a bar of 2% and 22% for predicting no change", "least_change_taken_as_resolved": "4%"}, "mean coordination number": {"bar": "missed, with an error in a change of 13% (15% among films), against a bar of 10% and 69% for predicting no change", "least_change_taken_as_resolved": "17%"}}, "failed": {"Tauc gap, between like materials": "an error in a change of 29%, against a bar of 9% and 24% for predicting no change"}}, "atoms_in_the_cell": {"Ge": 36, "Si": 31, "Te": 33}, "density_g_per_cm3": 4.736, "youngs_modulus_gpa": 49.478, "mean_coordination": 3.38, "mean_bond_length_angstrom": 2.521, "formation_energy_ev_per_atom": 0.115, "bulk_modulus_gpa": 36.191, "shear_modulus_gpa": 19.447, "failures": [], "structure_from_the_learned_potential": {"cubic_cell_side_angstrom": 13.966, "positions_angstrom": {"Ge": [[8.429, 1.259, 2.558], [2.712, 11.795, 2.958], [0.874, 10.317, 7.838], [3.839, 5.502, 7.246], [5.21, 8.849, 1.689], [7.758, 11.864, 13.745], [6.323, 1.941, 8.322], [5.602, 3.464, 10.125], [6.439, 3.159, 12.411], [11.747, 9.922, 12.821], [13.884, 1.844, 5.53], [4.281, 11.865, 4.969], [10.531, 6.201, 0.021], [9.206, 10.055, 12.689], [10.732, 0.48, 3.499], [12.587, 8.854, 10.747], [12.031, 2.756, 6.891], [9.796, 9.336, 3.143], [3.784, 8.605, 3.78], [12.612, 6.46, 3.845], [8.731, 3.741, 13.103], [2.689, 1.681, 8.647], [5.665, 0.899, 12.992], [11.689, 6.822, 9.73], [4.894, 1.539, 4.761], [13.439, 6.357, 7.955], [8.572, 9.829, 10.228], [1.152, 8.67, 0.291], [3.281, 2.907, 10.579], [12.776, 3.018, 9.18], [4.568, 0.214, 8.128], [4.097, 12.151, 0.895], [1.053, 5.954, 4.642], [5.23, 11.534, 10.993], [8.036, 3.508, 1.508], [1.869, 2.944, 13.864]], "Si": [[6.389, 11.936, 3.653], [13.119, 0.931, 10.234], [9.034, 13.693, 0.71], [4.083, 12.003, 8.953], [4.842, 0.438, 1.278], [1.481, 11.055, 11.576], [9.914, 1.582, 6.869], [2.316, 3.647, 7.346], [8.626, 1.569, 8.873], [11.4, 4.479, 10.442], [3.569, 11.112, 12.736], [8.407, 7.269, 3.3], [6.226, 2.977, 6.148], [2.845, 6.483, 3.119], [1.525, 3.582, 5.156], [8.738, 13.692, 10.359], [6.879, 13.067, 11.837], [1.133, 13.949, 6.493], [6.878, 7.139, 1.541], [5.464, 5.128, 5.49], [0.657, 4.435, 8.802], [6.285, 0.317, 3.192], [2.826, 1.644, 1.763], [6.055, 4.93, 1.667], [3.585, 13.928, 5.98], [13.022, 1.397, 3.376], [4.468, 4.843, 3.386], [6.128, 11.055, 1.471], [3.262, 2.882, 3.685], [0.923, 0.117, 8.868], [1.766, 11.983, 9.412]], "Te": [[11.307, 13.146, 9.959], [1.79, 7.39, 6.85], [10.417, 13.331, 5.837], [1.003, 13.813, 2.275], [12.305, 10.245, 8.585], [11.654, 5.32, 6.216], [9.69, 1.253, 12.747], [1.392, 9.561, 2.942], [12.197, 4.113, 12.821], [8.328, 11.841, 8.548], [1.787, 4.973, 10.997], [8.209, 7.474, 13.28], [6.099, 9.133, 10.586], [3.113, 0.874, 12.219], [4.575, 4.568, 13.592], [9.313, 7.614, 8.977], [8.079, 10.595, 4.938], [13.452, 3.41, 2.042], [5.493, 5.898, 9.24], [1.197, 8.555, 11.0], [9.008, 3.98, 9.712], [7.135, 7.015, 5.514], [9.865, 5.206, 2.535], [3.865, 8.64, 13.38], [4.504, 10.277, 7.09], [8.614, 3.144, 5.35], [11.654, 8.725, 5.004], [12.114, 8.303, 0.86], [0.187, 11.78, 5.688], [13.499, 1.504, 12.718], [13.613, 11.792, 13.18], [1.523, 6.098, 0.998], [10.968, 12.483, 1.793]]}}, "structure_relaxed_by_dft": {"cubic_cell_side_angstrom": 13.922, "positions_angstrom": {"Ge": [[8.402, 1.239, 2.527], [2.668, 11.748, 3.013], [0.902, 10.236, 7.736], [3.837, 5.451, 7.236], [5.252, 8.806, 1.69], [7.757, 11.787, 13.682], [6.312, 1.921, 8.292], [5.52, 3.42, 10.095], [6.421, 3.134, 12.343], [11.741, 9.824, 12.754], [13.817, 1.85, 5.476], [4.256, 11.803, 5.002], [10.657, 6.307, 0.148], [9.197, 10.031, 12.607], [10.74, 0.473, 3.465], [12.59, 8.902, 10.603], [11.961, 2.778, 6.831], [9.61, 9.362, 3.066], [3.808, 8.548, 3.779], [12.536, 6.444, 3.827], [8.682, 3.803, 12.997], [2.659, 1.683, 8.68], [5.66, 0.876, 12.952], [11.717, 6.793, 9.731], [4.859, 1.499, 4.763], [13.445, 6.356, 7.916], [8.516, 9.775, 10.18], [1.082, 8.704, 0.284], [3.215, 2.84, 10.658], [12.722, 3.018, 9.134], [4.533, 0.222, 8.166], [4.072, 12.109, 0.943], [1.028, 5.895, 4.578], [5.215, 11.475, 10.975], [8.042, 3.475, 1.454], [1.602, 3.064, 0.02]], "Si": [[6.371, 11.906, 3.668], [13.028, 0.904, 10.159], [9.048, 13.609, 0.698], [4.015, 11.966, 8.967], [4.811, 0.461, 1.274], [1.492, 11.052, 11.52], [9.877, 1.576, 6.861], [2.323, 3.602, 7.306], [8.621, 1.56, 8.882], [11.358, 4.477, 10.435], [3.563, 11.099, 12.718], [8.412, 7.205, 3.31], [6.185, 2.959, 6.124], [2.838, 6.443, 3.074], [1.521, 3.572, 5.132], [8.728, 13.653, 10.403], [6.853, 13.014, 11.799], [1.102, 13.913, 6.451], [6.9, 7.074, 1.546], [5.435, 5.109, 5.45], [0.672, 4.412, 8.77], [6.251, 0.304, 3.19], [2.782, 1.689, 1.695], [6.052, 4.875, 1.623], [3.542, 13.876, 6.015], [13.015, 1.423, 3.298], [4.462, 4.8, 3.338], [6.138, 11.02, 1.481], [3.247, 2.839, 3.662], [0.888, 0.117, 8.812], [1.686, 11.939, 9.353]], "Te": [[11.247, 12.965, 10.074], [1.868, 7.335, 6.711], [10.454, 13.305, 5.846], [0.955, 13.776, 2.201], [12.188, 10.127, 8.338], [11.603, 5.375, 6.244], [9.635, 1.243, 12.686], [1.412, 9.491, 2.967], [12.111, 4.184, 12.843], [8.273, 11.802, 8.532], [1.737, 4.958, 11.001], [8.265, 7.37, 13.236], [6.054, 9.026, 10.628], [3.12, 0.705, 12.161], [4.618, 4.679, 13.46], [9.259, 7.496, 9.03], [8.042, 10.617, 4.992], [13.469, 3.526, 2.055], [5.355, 5.896, 9.321], [1.26, 8.555, 10.873], [8.977, 4.047, 9.589], [7.17, 6.936, 5.533], [9.903, 5.149, 2.533], [3.806, 8.621, 13.385], [4.488, 10.217, 7.134], [8.576, 3.152, 5.341], [11.691, 8.888, 4.753], [12.018, 8.452, 1.102], [0.199, 11.759, 5.577], [13.437, 1.443, 12.601], [13.609, 11.651, 13.227], [1.556, 6.102, 0.91], [10.979, 12.398, 1.799]]}}, "run_times": ["melt and quench on a learned NEP in LAMMPS, and an anneal on PET-MAD-S 1.6, 6 runs (100 atoms): 1,114 to 1,478 s each on 4 vCPUs (AMD EPYC).", "r²SCAN+rVV10 relaxation in VASP, 6 runs (100 atoms): 344 to 634 s each on 16 vCPUs (AMD EPYC, Intel Xeon).", "r²SCAN response to a field in VASP, with no result, 2 runs: 51 to 75 s each on 16 vCPUs (AMD EPYC, Intel Xeon).", "r²SCAN+rVV10 elastic constants in VASP, 6 runs (100 atoms): 597 to 1,313 s each on 16 vCPUs (AMD EPYC, Intel Xeon).", "HSE06 levels in VASP, 4 runs (100 atoms): 93 to 219 s each on 16 vCPUs (AMD EPYC, Intel Xeon).", "r²SCAN optical spectrum in VASP, 4 runs (100 atoms): 392 to 756 s each on 16 vCPUs (AMD EPYC, Intel Xeon).", "r²SCAN response to a field in VASP, 2 runs (100 atoms): 1,953 to 2,596 s each on 16 vCPUs (AMD EPYC, Intel Xeon).", "r²SCAN+rVV10 force constants in VASP, 2 runs (100 atoms): 457 to 563 s each on 16 vCPUs (AMD EPYC, Intel Xeon)."]}